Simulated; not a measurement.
{"formula": "EuTiV2O8", "space_group": "C2", "property": "relaxed structure and formation energy", "method": {"name": "r²SCAN", "program": "dft", "known_error": "On oxides and halides in our tests, it missed measured formation enthalpies by 0.07 eV per atom and volumes by 1% on average. Its competing phases and elements may have used any of our builds. Put on one zero, their energies agreed within 0.13 meV per atom in nine of ten, but about one magnetic run in fifty ended in another state."}, "notes": ["The hull is built from a list of measured and predicted phases of these elements, in the same method. Most of those were relaxed by a learned potential and then loosely by DFT, which in a few left the potential's cell as it was.", "In our tests the cohesive energies of 22 transition metals missed by 0.4 eV per atom on average, and a compound carries its elements' errors in proportion.", "The states at the Fermi level are averaged over about 0.1 eV.", "A label such as O1 counts that element's sites, in the structure's order.", "Through its 6 O, Eu shares edges with 2 Ti, and corners with 6 V. Through its 6 O, Ti shares edges with 2 Eu, and corners with 6 V. Through its 4 O, V shares corners with 3 Eu and 3 Ti.", "Our list of phases has no other structure of this formula, so none was compared.", "r²SCAN puts Eu's filled 4f levels too high, which narrows the gap of a compound of divalent Eu or closes it, and its volume can be 5% too small.", "Without a U, r²SCAN can turn an insulating oxide or halide with moments into a metal.", "r²SCAN can choose the wrong magnetic order in a metal."], "caution": "Some of these results are doubtful; see the notes after them.", "values": {"formation_energy_eV_per_atom": -2.958, "energy_above_hull_meV_per_atom": 23, "cohesive_energy_eV_per_atom": 6.2, "band_gap_eV": 0.0, "states_at_fermi_level_per_eV_per_atom": 0.52, "unenhanced_sommerfeld_coefficient_mJ_per_K2_per_mol_of_atoms": 1.22, "density_g_per_cm3": 4.26, "volume_Å3_per_atom": 13.97, "magnetic_order": "ferromagnetic", "kind_of_order_is_decided_in_this_method": false, "net_moment_μB_per_formula_unit": 6.96, "dimensions_of_bonding": 3, "is_polar": true, "nearest_neighbours_Å": {"V–O": 1.66, "Ti–O": 1.93, "Eu–O": 2.46}, "neighbours": {"Eu": "6 O (2 at 2.46, 2 at 2.49 and 2 at 2.50 Å) [2 more O at 3.26 Å]", "Ti": "6 O (2 at 1.93 and 4 at 1.98 Å) [TiO₆ octahedron, angles 86 to 96°]", "V": "4 O (1 at 1.66, 1 at 1.69 and 2 at 1.76 Å) [VO₄ tetrahedron, angles 106 to 114°]", "O1 and O2": "1 V at 1.76 Å, 1 Ti at 1.98 Å (V–O–Ti 133 to 134°) and 1 Eu at 2.46 to 2.49 Å", "O3": "1 V at 1.66 Å and 1 Eu at 2.50 Å", "O4": "1 V at 1.69 Å and 1 Ti at 1.93 Å (V–O–Ti 144°)"}, "shortest_distances_of_other_pairs_Å": {"Ti–V": 3.43, "Eu–Ti": 3.5, "Eu–V": 3.54, "V–V": 3.9}, "lowest_mixture_of_other_formulas": [{"formula": "EuVO4", "space_group": "I4_1/amd", "share_of_atoms": 0.5, "formation_energy_eV_per_atom": -2.981, "structure_is_from": "the Materials Project"}, {"formula": "TiO2", "space_group": "I4_1/amd", "share_of_atoms": 0.25, "formation_energy_eV_per_atom": -3.326, "structure_is_from": "the Materials Project"}, {"formula": "VO2", "space_group": "C2/m", "share_of_atoms": 0.25, "formation_energy_eV_per_atom": -2.638, "structure_is_from": "our own calculations"}], "energy_above_that_mixture_meV_per_atom": 23}, "structure": {"cell": {"a": 8.488, "b": 5.64, "c": 7.004, "beta": 91.41}, "sites": [["Eu", "2a", 0, 0, 0], ["Ti", "2b", 0, 0.987, 0.5], ["V", "4c", 0.1337, 0.4876, 0.2774], ["O", "4c", -0.0192, 0.23, 0.7013], ["O", "4c", 0.024, 0.7515, 0.294], ["O", "4c", 0.2123, 0.4772, 0.0633], ["O", "4c", 0.2245, 0.9865, 0.5492]], "relaxed_in": "r²SCAN", "before_relaxation": {"source": "a calculated one from the Open Quantum Materials Database", "space_group": "C2", "cell": {"a": 8.068, "b": 5.578, "c": 6.959, "beta": 92.9}, "sites": [["Eu", "2a", 0, 0, 0], ["Ti", "2b", 0, 0.9534, 0.5], ["V", "4c", 0.1206, 0.4521, 0.2747], ["O", "4c", 0.0123, 0.2065, 0.6982], ["O", "4c", 0.018, 0.7326, 0.2808], ["O", "4c", 0.2027, 0.4012, 0.0621], ["O", "4c", 0.2375, 0.9418, 0.5334]]}}, "notes_on_the_results": {"notes": ["DFT reaches this structure both by itself and after a learned potential has taken the relaxation's first steps. No distortion of lower symmetry was looked for, except any that an order of spins or orbitals brings, so the crystal may be unstable against one.", "The crystal's relaxation moved far from the starting structure.", "The formation energy is relative to distorted bcc Eu (antiferromagnetic in r²SCAN), ω-Ti (lower in r²SCAN than its usual form), bcc V and O₂ molecules.", "The TiO₂ in the mixture lies 14 meV per atom below its usual form, which is in space group P4_2/mnm (COD 9001681).", "The magnetic order is undecided, since the lowest states are too close to rank with confidence."]}, "run_times": {"relaxation_and_ground_state": ["The learned potential PET-OMat, first guess at the structure, which DFT may not use (12 atoms): 11 s on 4 vCPUs (Intel Xeon).", "r²SCAN single point, 8 runs (12 atoms, spin-polarised): from 14 s (100 k-points, light settings) to 42 s (60 k-points) on 4 vCPUs, summing to 3.0 min.", "r²SCAN single point, 7 runs (24 atoms, spin-polarised, light settings): from 8 s (60 k-points) to 22 s (50 k-points) on 16 vCPUs, summing to 1.8 min.", "r²SCAN relaxation, 5 runs (spin-polarised): from 43 s (12 atoms, 576 k-points, 2 steps) to 3.1 min (24 atoms, 294 k-points, 4 steps) on 16 vCPUs (Intel Xeon), summing to 7.8 min.", "r²SCAN single point with band energies, 2 runs (12 atoms, 588 k-points, spin-polarised): 54 s (bands at 41 k-points) and 1.9 min (bands at 369 k-points) on 16 vCPUs (Intel Xeon).", "Together these used 3.5 vCPU-hours."]}}